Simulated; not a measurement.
{"formula": "LiN3", "space_group": "C2/m", "property": "relaxed structure and ground state", "method": {"name": "r²SCAN0", "program": "dft", "in_general": "The crystal is relaxed with density functional theory in a plane-wave PAW code, using r²SCAN0, a hybrid of r²SCAN with a quarter of exact exchange, with spin. DFT starts from a learned potential's guess (PET-MAD or PET-OMat) where that lies near the starting structure, and from the starting structure too where the guess goes far. A few collinear magnetic orders are tried wherever a moment survives, and the relaxation keeps the starting symmetry unless such an order lowers it. All this is at 0 K, for perfectly ordered crystals, without zero-point energy, spin–orbit coupling, a Hubbard U or long-range dispersion forces. Here r²SCAN relaxes each crystal first and searches its magnetic orders. r²SCAN0 then relaxes it again on a coarser k-mesh, and its energy is corrected to the usual mesh by the change that r²SCAN shows between the two. In HSE06, where we tested it, that leaves an error of about 2 meV per atom in an insulator, and up to 20 in a metal. Where both functionals give a crystal no moments and a gap of over 0.15 eV, and r²SCAN shows that the coarser mesh displaces its structure, that is corrected in the same way."}, "structure": {"cell": {"a": 5.512, "b": 3.292, "c": 4.808, "beta": 104.86}, "sites": [["Li", "2a", 0, 0, 0], ["N", "2d", 0, 0.5, 0.5], ["N", "4i", 0.3834, 0, 0.2624]], "relaxed_in": "r²SCAN0", "starting_structure": "a calculated one from the Materials Project", "before_relaxation": {"space_group": "C2/m", "cell": {"a": 5.503, "b": 3.269, "c": 4.84, "beta": 104.78}, "sites": [["Li", "2a", 0, 0, 0], ["N", "2d", 0, 0.5, 0.5], ["N", "4i", 0.3846, 0, 0.2592]]}}, "values": {"volume_Å3_per_atom": 10.54, "density_g_per_cm3": 1.93, "formation_energy_eV_per_atom": -0.092, "band_gap_eV": 6.2, "least_direct_gap_eV": 6.7, "magnetic_order": "none"}, "notes_on_the_results": {"notes": ["Relaxed LiN₃: space group C2/m, 4 atoms in the primitive cell, 10.54 Å³ per atom, 1.93 g/cm³", "Neighbours: Li has 6 N (2 at 2.17 and 4 at 2.26 Å) [LiN₆ octahedron, angles 87 to 93°]. N1 has 2 N at 1.16 Å (180° apart). N2 has 1 N at 1.16 Å and 3 Li (1 at 2.17 and 2 at 2.26 Å). The shortest Li–Li distance is 3.21 Å.", "Formation energy: −0.092 eV per atom, from bcc Li (space group Im-3m) and N₂ molecules.", "Magnetism: no moments.", "r²SCAN had relaxed the crystal to 10.69 Å³ per atom.", "Band gap (r²SCAN0): 6.20 eV, indirect, from the zone-boundary point k = (0, 0, 0.5) to the zone-boundary point k = (1, 0, −0.5). The least direct gap is 6.70 eV, at the zone-boundary point k = (0.5, 0.5, −0.5). On this structure r²SCAN's gap is 4.31 eV, and its least direct gap is 4.77 eV. Here k is in the reciprocal axes of the conventional cell."]}, "run_times": {"this_calculation": ["r²SCAN single point, 4 runs (4 atoms): from 3 s (75 k-points) to 8 s (968 k-points) on 4 vCPUs (AMD EPYC), summing to 21 s.", "r²SCAN relaxation (4 atoms, 196 k-points, 8 steps): 8 s on 4 vCPUs (AMD EPYC).", "r²SCAN0 relaxation (4 atoms, 75 k-points, 8 steps): 16 s on 16 vCPUs (AMD EPYC).", "r²SCAN single point with band energies, 4 runs (4 atoms, 240 k-points): from 4 s (bands at 37 k-points) to 7 s (bands at 357 k-points) on 4 vCPUs (AMD EPYC), summing to 20 s.", "r²SCAN0 single point with band energies (4 atoms, 147 k-points, bands at 6 k-points): 8 s on 16 vCPUs (Intel Xeon).", "Together these used 9.7 vCPU-minutes."]}}